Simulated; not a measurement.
{"formula": "KLiPbCl6", "space_group": "P312", "property": "spin–orbit splittings at the band edges", "method": {"name": "r²SCAN with spin–orbit coupling", "program": "dft", "known_error": "In our tests on 11 semiconductors with no atom heavier than tellurium, r²SCAN's split-off energies were typically 5% under the measured ones (in Carrier and Wei, arXiv:cond-mat/0403409), while its gaps are usually too narrow, and its spin splittings have had only one test against measurement (Sakano et al., arXiv:1205.3005)."}, "notes": ["The bands, and so the gap, were made self-consistent with spin–orbit coupling, with no atom moved.", "Coordinates of k are in the reciprocal axes of the conventional cell.", "The remaining notes are on the crystal's structure and ground state.", "The gap of a halide in r²SCAN+rVV10 is typically 25 to 35% too narrow, by our tests."], "structure": {"cell": {"a": 6.576, "c": 6.724}, "sites": [["K", "1a", 0, 0, 0], ["Li", "1d", "1/3", "2/3", 0.5], ["Pb", "1f", "2/3", "1/3", 0.5], ["Cl", "6l", 0.3693, -0.0001, 0.7175]], "relaxed_in": "r²SCAN+rVV10", "starting_structure": "a calculated one from the Alexandria database"}, "values": {"r²SCAN_gap_without_the_coupling_eV": 2.04, "r²SCAN_gap_with_the_coupling_eV": 2.05, "valence_top_at": "near k = (0, 0, 0.42)", "conduction_bottom_at": "Γ", "valence_spin_splitting_meV": 7, "valence_spin_splitting_coefficient_α_eV_Å": "under 0.05", "conduction_spin_splitting_meV": 0, "conduction_spin_splitting_coefficient_α_eV_Å": "under 0.05"}, "ground_state": {"method": "r²SCAN+rVV10", "program": "dft", "energy_above_hull_meV_per_atom": 36, "magnetic_order": "none"}, "notes_on_the_results": {"notes": ["Without the coupling, neither edge is a threefold level that lies clear of the other bands, so no split-off energy is given.", "Spins at the valence edge: the band's two branches lie 7.0 meV apart. The edge lies 0.078 Å⁻¹ from A, where time reversal makes them meet, and 1.2 meV higher than the band there. Near A they have no splitting that is linear in k, or one with a coefficient under 0.05 eV Å. The fit gives about 0.045, which is too small to be resolved here.", "Spins at the conduction edge: the band's two branches lie within 1 meV of each other. Near Γ they have no splitting that is linear in k, or one with a coefficient under 0.05 eV Å. The fit gives about 0.009, which is too small to be resolved here."]}, "run_times": {"this_property": ["r²SCAN single point, 2 runs (9 atoms): 16 s (4×4×4 k-mesh) and 16 s (192 k-points) on 4 vCPUs (Intel Xeon).", "r²SCAN single point with band energies, 3 runs (9 atoms, 4×4×4 k-mesh): from 16 s (bands at 12 k-points) to 21 s (bands at 33 k-points) on 4 vCPUs (Intel Xeon), summing to 57 s.", "r²SCAN+SOC single point with band energies (9 atoms, 4×4×4 k-mesh, with a search for the band edges over many further k-points): 20 s on 16 vCPUs (Intel Xeon).", "Together these used 11 vCPU-minutes."]}}